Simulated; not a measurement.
{"formula": "Fe2In2O7", "space_group": "Fd-3m", "property": "electric field gradients and quadrupole couplings", "method": {"name": "r²SCAN+U (U = 2.5 eV on Fe)", "program": "dft", "known_error": "In our tests on 74 crystals, none a known magnet or with a U, 83 quadrupole couplings lay typically 10% from the measured ones, but small ones can be far off, and in four salts with nearly degenerate d orbitals Fe's Mössbauer splittings were mostly 1.6 to 3 times too large."}, "notes": ["The gradients are for atoms at rest. Vzz is the tensor's principal value of largest size. A coupling is the size of eQVzz/h, for the isotope's tabulated quadrupole moment Q (Stone, IAEA, INDC(NDS)-0833, 2021). A site's number counts its element's sites in the structure's order.", "Spin–orbit coupling is left out, which can move the gradients at and beside In. In our tests it moved some heavy elements' by next to nothing, and Bi's in Bi₂Se₃ by over half.", "The gradients are those of the magnetic state, whose order, uneven filling of the orbitals or slight distortion can give a site a gradient or an asymmetry that the structure's symmetry forbids. Where it makes a site's atoms differ, the largest is given. An NQR line leaves out the hyperfine field of that order, which would split it.", "The remaining notes are on the crystal's structure and ground state.", "r²SCAN+U can choose the wrong magnetic order, or give one to a crystal that really has none."], "caution": "Some of these results are doubtful; see the notes after them.", "values": {"sites": {"Fe": {"Vzz_1e21_V_per_m2": 3.4, "asymmetry": 0.0}, "In": {"Vzz_1e21_V_per_m2": -10.8, "asymmetry": 0.0, "Vzz_axis": "along ⟨111⟩ (towards a neighbouring O)", "isotope": "115In", "quadrupole_coupling_size_MHz": 202, "highest_NQR_line_MHz": 33.7}, "O1": {"Vzz_1e21_V_per_m2": 0.0}, "O2": {"Vzz_1e21_V_per_m2": 8.13, "asymmetry": 0.48, "isotope": "17O", "quadrupole_coupling_size_MHz": 5.03, "highest_NQR_line_MHz": 1.45}}}, "structure": {"origin_choice": 2, "cell": {"a": 9.836}, "sites": [["Fe", "16c", 0, 0, 0], ["In", "16d", 0.5, 0.5, 0.5], ["O", "8b", 0.375, 0.375, 0.375], ["O", "48f", 0.3338, 0.125, 0.125]], "relaxed_in": "r²SCAN+U (U = 2.5 eV on Fe)", "starting_structure": "a guess, made by putting other elements into another crystal's structure, and relaxing or resizing it with learned potentials"}, "ground_state": {"method": "r²SCAN+U", "program": "dft", "energy_above_hull_meV_per_atom": 113, "magnetic_order": "ferromagnetic", "kind_of_order_is_decided_in_this_method": false}, "notes_on_the_results": {"notes": ["Among the atoms of In, Vzz lies along 4 different directions.", "By Löwdin's projections, In's p orbital along the axis of Vzz holds 0.38 electrons, and the two across it 0.39 each on average. These counts move charge from anions to cations, so they compare only between sites with like neighbours, and to about 0.03 electron. In our tests an imbalance of under 0.2 electron followed the gradient poorly.", "At Fe and O2, a coarser mesh of k-points may change the gradient by up to a quarter, or by 0.04 × 10²¹ V/m² where it is small.", "The remaining notes are on the crystal's structure and ground state.", "The magnetic order is undecided, since the lowest states are too close to rank with confidence.", "The Fe ions lie on a symmetry axis and, by a rough count from the net moment, may have their d level partly filled, and no run started from a Jahn–Teller distortion that alternates from ion to ion. So r²SCAN+U could have missed a gap that needs such a distortion, or an order of the orbitals or charges.", "The electrons with a U may settle in several states, and this is the lowest that a search found in this cell.", "The crystal comes out as a metal with its U, which suits insulators: a U favours moments, and an order of charges or orbitals that would open a gap can be missed."]}, "run_times": {"this_property": ["r²SCAN+U single point with electric field gradients, 2 runs (22 atoms, spin-polarised): 18 s (7×7×7 k-mesh) and 29 s (9×9×9 k-mesh) on 16 vCPUs (AMD EPYC).", "r²SCAN+U single point (22 atoms, 8×8×8 k-mesh, spin-polarised): 31 s on 16 vCPUs (AMD EPYC).", "Together these used 21 vCPU-minutes."]}}